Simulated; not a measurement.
{"formula": "CoRhTe6", "space_group": "R-3", "property": "relaxed structure and formation energy", "method": {"name": "r²SCAN", "program": "dft", "known_error": "On compounds other than oxides and halides in our tests, it missed measured formation enthalpies by 0.06 eV per atom and volumes by 1.6% on average. Its competing phases and elements may have used any of our builds. Put on one zero, their energies agreed within 0.13 meV per atom in nine of ten, but about one magnetic run in fifty ended in another state."}, "notes": ["A learned potential took the relaxation's first steps, and DFT finished it. No distortion of lower symmetry was looked for, except any that an order of spins or orbitals brings, so the crystal may be unstable against one.", "The values with spin–orbit coupling rest on a further run, with no atom moved. All the others leave it out.", "The hull is built from a list of measured and predicted phases of these elements, in the same method. Most of those were relaxed by a learned potential and then loosely by DFT, which in a few left the potential's cell as it was.", "In our tests the cohesive energies of 22 transition metals missed by 0.4 eV per atom on average, and a compound carries its elements' errors in proportion.", "The states at the Fermi level are averaged over about 0.1 eV.", "The formation energy is relative to ferromagnetic fcc Co (lower in r²SCAN than its usual form), fcc Rh and trigonal Te.", "Our list of phases has no other structure of this formula, so none was compared."], "structure": {"cell": {"a": 6.512, "c": 15.81}, "sites": [["Co", "3a", 0, 0, 0], ["Rh", "3b", 0, 0, 0.5], ["Te", "18f", 0.0112, 0.317, 0.7495]], "relaxed_in": "r²SCAN", "before_relaxation": {"source": "a calculated one from the Alexandria database", "space_group": "R-3", "cell": {"a": 6.521, "c": 15.887}, "sites": [["Co", "3a", 0, 0, 0], ["Rh", "3b", 0, 0, 0.5], ["Te", "18f", 0.0125, 0.3162, 0.7497]]}}, "values": {"formation_energy_eV_per_atom": -0.158, "energy_above_hull_meV_per_atom": 85, "cohesive_energy_eV_per_atom": 3.13, "band_gap_eV": 0.0, "states_at_fermi_level_per_eV_per_atom": 0.38, "unenhanced_sommerfeld_coefficient_mJ_per_K2_per_mol_of_atoms": 0.88, "density_g_per_cm3": 7.96, "volume_Å3_per_atom": 24.2, "magnetic_order": "none", "formation_energy_with_spin_orbit_eV_per_atom": -0.157, "band_gap_with_spin_orbit_eV": 0.0, "states_at_fermi_level_with_spin_orbit_per_eV_per_atom": 0.35, "dimensions_of_bonding": 3, "is_polar": false, "nearest_neighbours_Å": {"Co–Te": 2.55, "Rh–Te": 2.65}, "neighbours": {"Co": "6 Te at 2.55 Å [CoTe₆ octahedron, angles 84 to 96°]", "Rh": "6 Te at 2.65 Å [RhTe₆ octahedron, angles 83 to 97°]", "Te": "1 Co at 2.55 Å and 1 Rh at 2.65 Å (Co–Te–Rh 124°)"}, "lowest_mixture_of_other_formulas": [{"formula": "Rh3Te8", "space_group": "R-3", "share_of_atoms": 0.458, "formation_energy_eV_per_atom": -0.394, "structure_is_from": "the Materials Project"}, {"formula": "CoTe2", "space_group": "Pnnm", "share_of_atoms": 0.375, "formation_energy_eV_per_atom": -0.167, "structure_is_from": "the Materials Project"}, {"formula": "Te", "share_of_atoms": 0.167}], "energy_above_that_mixture_meV_per_atom": 85}, "notes_on_the_results": {"notes": ["Through its 6 Te, Co shares corners with 6 Rh. Through its 6 Te, Rh shares corners with 6 Co.", "No lower state came from starting with parallel or opposed spins."]}, "run_times": {"relaxation_and_ground_state": ["The learned potential PET-OMat, first guess at the structure, which DFT may not use (8 atoms): 7 s on 4 vCPUs (AMD EPYC).", "r²SCAN single point, 8 runs (8 atoms): from 10 s (6×6×6 k-mesh, light settings) to 34 s (162 k-points, spin-polarised, light settings) on 4 vCPUs (AMD EPYC), summing to 2.6 min.", "r²SCAN single point, 6 runs (16 atoms, spin-polarised, light settings): from 14 s (81 k-points) to 36 s (108 k-points) on 16 vCPUs (AMD EPYC), summing to 2.6 min.", "r²SCAN relaxation (8 atoms, 6×6×6 k-mesh, 5 steps): 10 s on 16 vCPUs (AMD EPYC).", "r²SCAN single point with band energies (8 atoms, 6×6×6 k-mesh, bands at 172 k-points): 12 s on 16 vCPUs (AMD EPYC).", "r²SCAN single point with density of states (8 atoms, 98 k-points, 784-point k-mesh for the density of states): 11 s on 16 vCPUs (AMD EPYC).", "r²SCAN+SOC single point with density of states (8 atoms, 98 k-points, 784-point k-mesh for the density of states): 22 s on 16 vCPUs (AMD EPYC).", "Together these used 67 vCPU-minutes."]}}